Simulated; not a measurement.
{"formula": "HfAg", "space_group": "P4/nmm", "property": "relaxed structure and ground state", "method": {"name": "OFR2", "program": "VASP 6.6.1", "in_general": "The crystal is relaxed with density functional theory in VASP, a plane-wave PAW code, using OFR2, a meta-GGA functional that takes the density's Laplacian in place of the orbitals' kinetic energy, with spin. DFT starts from a learned potential's guess (PET-MAD or PET-OMat) where that lies near the starting structure, and from the starting structure too where the guess goes far. A few collinear magnetic orders are tried wherever a moment survives, and the relaxation keeps the starting symmetry unless such an order lowers it. All this is at 0 K, for perfectly ordered crystals, without zero-point energy, spin–orbit coupling, a Hubbard U or long-range dispersion forces. VASP gives the energies, forces and stresses, and our own optimiser moves the atoms and the cell, with the stress corrected for the finite cutoff. In our tests 14 of 17 magnets with up to four atoms gave a result, for 4 to 38 core-hours each, and most larger ones hadn't after three hours on 16 CPUs. Its stress missed its energy's slope by enough to move the volumes of elemental H, Mn and Fe by 4 to 5%, and its forces on Zr were noisy by up to 0.08 eV/Å. Two elements that it doesn't take here converged in it to energies that seem too low by over 0.1 eV per atom, and a compound could do the same.", "caveats": ["In our tests this functional took one or more elements, which it isn't run on, to energies that seem too low by over 0.1 eV per atom. A compound could do the same."]}, "structure": {"origin_choice": 2, "cell": {"a": 3.399, "c": 6.537}, "sites": [["Hf", "2c", 0.25, 0.25, 0.1419], ["Ag", "2c", 0.25, 0.25, 0.6147]], "relaxed_in": "OFR2", "starting_structure": "a calculated one from the Materials Project", "before_relaxation": {"space_group": "P4/nmm", "origin_choice": 2, "cell": {"a": 3.422, "c": 6.572}, "sites": [["Hf", "2c", 0.25, 0.25, 0.1415], ["Ag", "2c", 0.25, 0.25, 0.6159]]}}, "values": {"volume_Å3_per_atom": 18.88, "density_g_per_cm3": 12.59, "formation_energy_eV_per_atom": -0.133, "band_gap_eV": 0.0, "magnetic_order": "none"}, "notes_on_the_results": {"notes": ["Relaxed HfAg: space group P4/nmm, 4 atoms in the primitive cell, 18.88 Å³ per atom, 12.59 g/cm³", "Neighbours: Hf has 6 Ag (4 at 2.88, 1 at 3.09 and 1 at 3.45 Å) and 8 Hf (4 at 3.04 and 4 at 3.40 Å). Ag has 4 Ag at 2.83 Å and 6 Hf (4 at 2.88, 1 at 3.09 and 1 at 3.45 Å) [4 more Ag at 3.40 Å].", "Formation energy: −0.133 eV per atom, from hcp Hf (space group P6_3/mmc) and fcc Ag (space group Fm-3m).", "Magnetism: no moments. No lower state came from starting with parallel or opposed spins.", "Band gap (OFR2): none, so it is a metal. The density of states at the Fermi level, averaged over about 0.1 eV, is 0.53 per eV per atom."]}, "run_times": {"this_calculation": ["VASP, OFR2 single point, 9 runs (light settings): from 52 s (4 atoms, 294 k-points) to 5.0 min (8 atoms, 147 k-points, spin-polarised) on 4 vCPUs (AMD EPYC), summing to 22 min.", "VASP, OFR2 single point (8 atoms, 150 k-points, spin-polarised, light settings): 3.1 min on 16 vCPUs (AMD EPYC).", "The learned potential PET-OMat, finite-difference Hessian to precondition DFT's relaxation, 2 runs (4 atoms): 8 to 10 s each on 4 vCPUs (AMD EPYC).", "VASP, OFR2 relaxation, 2 runs (4 atoms, 3 steps): 2.2 min (294 k-points) and 3.7 min (1,440 k-points) on 16 vCPUs (AMD EPYC).", "VASP, OFR2 single point with band energies (4 atoms, 576 k-points, bands at 158 k-points): 75 s on 16 vCPUs (AMD EPYC).", "Together these used 4.2 vCPU-hours."]}}